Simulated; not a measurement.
{"material": "amorphous Si₂N₂O", "defect": "interstitial Ca", "method": "These results are calculated by density functional theory, in the hybrid HSE06 unless a key names another functional. The film is modelled by 6 periodic cells, with no surface, which were chosen from 32 for a low energy, a wide gap and few dangling bonds. First the learned potential PET-MAD-S 1.6 quenched 1 from the melt at about 60 K/ps, with springs to keep hot anions from pairing; learned NEP potentials quenched 5 from the melt at about 4 K/ps and a chosen density, with springs against gas molecules, and the learned PET-MAD-S 1.6 annealed those. r²SCAN then aged each by keeping whichever of over 100 local disturbances lowered it, and r²SCAN+rVV10 relaxed it to zero stress. Plain r²SCAN then relaxed its atoms once more. Each site is a random hollow of a cell. The film only relaxes about the defect, and isn't melted or annealed with it, so an impurity that was there during growth may be bonded otherwise. The search can move the defect by a bond or more, and to another place at each charge. Our plane-wave PAW DFT code relaxed each charge at fixed volume and spin, first in r²SCAN (500 eV) from distorted starts and from the neighbouring charges' structures, and then in HSE06 (450 eV) from the best of those, at the k-point (¼, ¼, ¼), with Γ too for the band edges. Spin–orbit coupling and zero-point motion are left out. Charged cells have Kumagai and Oba's correction, and vertical levels that of Gake et al., both in our own code, with the film's dielectric constants from perturbation theory in r²SCAN, at Γ in one to three of its cells.", "known_error": "In our tests, mostly on vacancies, H and main-group guests in oxides and nitrides, a site's thermodynamic level in HSE06 moved by 0.05 eV in VASP at the same structures (root mean square), by 0.2 in a cell four times as large, and by 0.2 with 60% more starts, which moved a mean of six sites by 0.1. Most hardly moved, and a few by 1 eV or more. Those starts moved HSE06's vertical levels by 0.4 eV, and formation energies in both HSE06 and r²SCAN by 0.2, apart from two sites in Si₃N₄. Where we compared them, HSE06's gaps of such cells lay from about 1.5 eV under measured ones (SiO₂ and AlN) to about 1 over (Nb₂O₅), so whether a level near an edge is in a real film's gap isn't settled.", "check_against_measurements": "We found no measured level of an identified defect in an amorphous nitride. In HSE06, eleven vertical levels in amorphous oxides were 0.9 eV from measured absorption, photoemission and detrapping energies (root mean square), which misses our bar of 0.6, though an absorption also has the attraction that these leave out. The error in a change was 1.2 eV, against 2.1 for predicting none. HSE06's thermodynamic levels in two silicate glasses failed against redox potentials in melts: under 80% of pairs were in order, and changes were worse than predicting none. A melt compensates each charge and these cells don't, and the errors follow the defect's charge, by about 1 eV for each unit.", "definitions": "A level is the Fermi level at which two relaxed charges are equal in energy, whatever barrier lies between them. A vertical level keeps the atoms of its first charge, and has no attraction between electron and hole. Each method's edges are its own highest filled and lowest empty levels of the same cell with nothing added. They can be tail states, and they and the film's own traps can lie on the miscoordinated atoms that a fast quench leaves. U is the level at which a charge gains an electron less that at which it loses one. It is given only at sites where every carrier is on or beside the defect, and the spin on the Ca changes in both steps with no bond between anions made or broken, so its mean needn't be the difference of the mean levels. A carrier counts as spread if under about half of it lies in a sphere of 15 atoms' volume. So small a cell can't hold a shallow, hydrogen-like state. A state with no unpaired electron is spin-restricted. Each method has its own state of each charge, which is the lowest that it found, except that one with a spread carrier has to be 0.7 eV lower to count, and one with a carrier trapped elsewhere 0.5 eV. Charges that weren't tried can be lower, as the film itself can trap further carriers. A bond is any contact within 0.45 Å of the covalent radii's sum that no third atom bridges at over 80°. Formation energies have the Fermi level at the method's own valence edge, and exchange atoms with fcc Ca. They leave out what the glass itself gained, where undoing the defect shows a gain. If the Ca held all the change, its formal valence would be the charge. An atom's spin or share is that in its Voronoi cell.", "charges_tried": ["+2", "+1", "0"], "site": "1 of 6", "place_angstrom": [7.72, 3.85, 1.29], "the_host_cells_atoms_by_number_of_bonds_in_r2scan": {"N": {"3": 44}, "O": {"2": 22}, "Si": {"4": 44}}, "structure_before_relaxing_made_from_the_r2scan_host": {"lattice_angstrom": [[11.022, -0.137, 0.061], [-0.137, 10.921, 0.035], [0.061, 0.035, 10.791]], "positions_angstrom": {"N1": [3.45, 0.89, 3.95], "N2": [7.99, 3.3, 9.17], "N3": [1.53, 9.65, 4.34], "N4": [6.12, 5.06, 7.89], "N5": [3.49, 0.44, 9.02], "N6": [10.26, 2.83, 3.14], "N7": [5.55, 7.4, 6.23], "N8": [6.37, 1.04, 4.39], "N9": [5.03, 4.61, 10.49], "N10": [3.64, 9.05, 10.58], "N11": [4.93, 0.68, 6.58], "N12": [4.88, 2.7, 8.5], "N13": [4.54, 2.79, 2.05], "N14": [6.62, 2.12, 0.44], "N15": [1.38, 8.79, 1.58], "N16": [0.16, 9.2, 6.72], "N17": [6.08, 4.74, 2.17], "N18": [4.64, 6.94, 9.14], "N19": [0.5, 1.02, 10.42], "N20": [4.67, 9.4, 4.94], "N21": [1.73, 7.89, 9.53], "N22": [10.86, 1.03, 7.78], "N23": [0.22, 6.28, 5.93], "N24": [6.95, 2.76, 6.6], "N25": [2.53, 2.38, 7.16], "N26": [7.3, 9.43, 4.46], "N27": [10.36, 9.59, 9.31], "N28": [8.84, 5.11, 7.34], "N29": [10.56, 7.89, 3.03], "N30": [3.05, 0.75, 0.91], "N31": [2.53, 7.8, 6.18], "N32": [8.3, 6.75, 2.13], "N33": [10.37, 7.36, 0.24], "N34": [9.1, 0.98, 10.05], "N35": [9.21, 7.87, 5.26], "N36": [0.75, 1.43, 5.12], "N37": [8.6, 5.72, 10.04], "N38": [2.05, 6.96, 3.7], "N39": [0.64, 3.85, 7.04], "N40": [9.26, 0.19, 4.24], "N41": [9.79, 4.44, 0.94], "N42": [3.1, 6.57, 0.95], "N43": [4.09, 9.12, 7.78], "N44": [10.11, 7.2, 8.21], "O45": [8.88, 10.09, 6.84], "O46": [9.87, 9.85, 1.2], "O47": [10.54, 3.34, 9.5], "O48": [2.37, 10.61, 6.56], "O49": [6.84, 0.93, 8.58], "O50": [6.06, 7.17, 3.55], "O51": [3.49, 4.93, 3.18], "O52": [5.25, 3.57, 4.64], "O53": [3.29, 4.76, 8.22], "O54": [2.64, 5.07, 5.75], "O55": [0.96, 5.16, 2.22], "O56": [7.74, 3.3, 3.99], "O57": [2.48, 2.73, 9.91], "O58": [1.22, 2.88, 1.32], "O59": [0.76, 0.7, 2.84], "O60": [7.61, 0.08, 2.02], "O61": [5.17, 0.2, 2.26], "O62": [9.73, 3.52, 5.61], "O63": [5.55, 10.76, 10.72], "O64": [5.86, 6.99, 0.84], "O65": [9.43, 5.41, 3.97], "O66": [7.38, 7.38, 8.23], "Si67": [5.92, 6.76, 7.84], "Si68": [9.25, 3.81, 4.11], "Si69": [10.39, 4.69, 6.56], "Si70": [5.65, 3.52, 0.91], "Si71": [5.9, 1.73, 7.52], "Si72": [6.59, 2.67, 4.93], "Si73": [6.59, 6.4, 2.18], "Si74": [6.31, 0.56, 1.16], "Si75": [4.82, 4.06, 3.15], "Si76": [1.79, 0.45, 4.12], "Si77": [10.37, 7.54, 6.53], "Si78": [-0.01, 8.1, 9.4], "Si79": [3.89, 10.71, 10.58], "Si80": [7.62, 0.06, 3.66], "Si81": [3.29, 2.1, 8.67], "Si82": [8.79, 9.6, 5.28], "Si83": [3.92, 1.23, 2.32], "Si84": [9.26, 6.14, 0.75], "Si85": [4.81, 4.37, 8.78], "Si86": [4.87, 0.24, 4.88], "Si87": [9.22, 4.12, 10.12], "Si88": [6.03, 8.3, 4.73], "Si89": [10.08, 10.69, 10.61], "Si90": [1.87, 6.44, 5.35], "Si91": [4.15, 8.36, 6.25], "Si92": [1.65, 9.28, 5.99], "Si93": [9.28, 7.0, 3.66], "Si94": [0.86, 2.12, 6.69], "Si95": [7.5, 4.04, 7.65], "Si96": [10.61, 1.26, 3.86], "Si97": [2.34, 4.12, 7.06], "Si98": [3.67, 10.72, 7.55], "Si99": [4.69, 6.29, 10.82], "Si100": [10.53, 1.73, 9.34], "Si101": [10.69, 8.48, 1.47], "Si102": [2.33, 8.04, 0.41], "Si103": [8.66, 6.42, 8.5], "Si104": [7.6, 1.76, 9.76], "Si105": [0.05, 3.86, 1.82], "Si106": [10.28, 10.24, 7.7], "Si107": [1.23, 8.39, 3.25], "Si108": [1.76, 1.75, 0.3], "Si109": [2.42, 5.86, 2.42], "Si110": [3.47, 8.23, 9.07], "Ca111": [7.72, 3.85, 1.29]}}, "gap_in_hse06_ev": 5.14, "gap_in_r2scan_ev": 4.16, "levels": [{"charges": "+2/+1", "above_valence_edge_in_hse06_ev": 2.63, "below_conduction_edge_in_hse06_ev": 2.51, "above_valence_edge_in_r2scan_ev": 1.88}, {"charges": "+1/0", "above_valence_edge_in_hse06_ev": 3.1, "below_conduction_edge_in_hse06_ev": 2.03, "above_valence_edge_in_r2scan_ev": 2.5}], "vertical_levels": [{"from_charge": "+1", "to_charge": "+2", "above_valence_edge_in_hse06_ev": 0.9, "below_conduction_edge_in_hse06_ev": 4.23}, {"from_charge": "+1", "to_charge": "0", "above_valence_edge_in_hse06_ev": 4.37, "below_conduction_edge_in_hse06_ev": 0.77}, {"from_charge": "0", "to_charge": "+1", "above_valence_edge_in_hse06_ev": 1.78, "below_conduction_edge_in_hse06_ev": 3.35}], "u_by_charge_in_hse06_ev": {"+1": 0.47}, "states_in_hse06": [{"charge": "+2", "unpaired_electrons": 0, "lowest_of_the_charges_tried_at_fermi_levels": "below 2.63 eV", "formation_energy_in_r2scan_ev": -4.24, "correction_included_in_hse06_ev": 1.55, "bonds_of_the_added_Ca": "O at 2.31, N at 2.32, N at 2.40, O at 2.43, N at 2.46 Å", "unpaired_electrons_tried_in_either_method": [0], "starts": {"HSE06": 1, "r²SCAN": 7}, "largest_force_ev_per_angstrom": 0.039, "relaxed_positions_of_atoms_that_moved_over_0.15_angstrom": {"O60": [7.6, 0.28, 2.03], "Si68": [9.33, 3.84, 4.23], "Ca111": [8.29, 2.61, 1.85]}}, {"charge": "+1", "unpaired_electrons": 1, "carriers": "on or beside the defect", "lowest_of_the_charges_tried_at_fermi_levels": "above 2.63 eV and below 3.10 eV", "formation_energy_in_r2scan_ev": -2.36, "correction_included_in_hse06_ev": 0.52, "bonds_of_the_added_Ca": "N at 2.39, N at 2.40, O at 2.44, O at 2.47, N at 2.54, Si at 2.77, N at 2.81 Å", "atoms_with_most_spin": [{"atom": "Si87", "spin": 0.42, "from_the_added_atom_angstrom": 2.8, "bonds": "O at 1.67, N at 1.72, N at 1.80, N at 1.98, Ca at 2.77 Å"}, {"atom": "Ca111", "spin": 0.18}, {"atom": "N41", "spin": 0.11, "from_the_added_atom_angstrom": 2.5, "bonds": "Si at 1.72, Si at 1.76, Si at 1.98, Ca at 2.54 Å"}], "unpaired_electrons_tried_in_either_method": [1], "starts": {"HSE06": 1, "r²SCAN": 12}, "largest_force_ev_per_angstrom": 0.018, "relaxed_positions_of_atoms_that_moved_over_0.15_angstrom": {"N2": [7.94, 3.26, 9.03], "N17": [6.19, 4.66, 2.1], "N41": [9.92, 4.48, 1.09], "O51": [3.71, 5.1, 3.2], "O55": [1.16, 5.11, 2.38], "O56": [7.86, 3.17, 3.94], "Si87": [9.08, 4.0, 10.19], "Si105": [0.21, 3.92, 1.9], "Si109": [2.56, 5.93, 2.47], "Ca111": [8.53, 2.44, 1.67]}}, {"charge": "0", "unpaired_electrons": 0, "carriers": "on or beside the defect", "lowest_of_the_charges_tried_at_fermi_levels": "above 3.10 eV", "formation_energy_in_r2scan_ev": 0.15, "bonds_of_the_added_Ca": "N at 2.42, N at 2.48, O at 2.51, O at 2.52, Si at 2.64, N at 2.65, N at 2.82 Å", "other_minima": [{"uncorrected_energy_over_this_in_hse06_ev": 0.76, "unpaired_electrons": 2, "carriers": "some trapped elsewhere in the film"}], "unpaired_electrons_tried_in_either_method": [0, 2], "starts": {"HSE06": 2, "r²SCAN": 20}, "largest_force_ev_per_angstrom": 0.042, "relaxed_positions_of_atoms_that_moved_over_0.15_angstrom": {"N2": [7.81, 3.24, 8.95], "N6": [10.37, 2.82, 3.26], "N17": [6.26, 4.65, 2.09], "N37": [8.68, 5.63, 10.14], "N41": [10.11, 4.64, 1.37], "O47": [10.36, 3.37, 9.5], "O51": [3.93, 5.29, 3.26], "O55": [1.45, 4.88, 2.65], "O56": [7.87, 3.15, 3.92], "O65": [9.36, 5.42, 4.12], "Si75": [4.97, 4.11, 3.11], "Si84": [9.41, 6.07, 0.81], "Si87": [8.86, 3.91, 10.2], "Si105": [0.31, 3.93, 2.02], "Si109": [2.65, 5.93, 2.53], "Ca111": [8.62, 2.45, 1.63]}}]}